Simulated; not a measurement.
{"formula": "Zr2TiNi4As4", "space_group": "Pm", "property": "orbital make-up of the electronic states", "method": {"name": "r²SCAN, with Löwdin's projections of the states", "program": "our DFT code", "known_error": "In our tests on 61 crystals, our DFT code and VASP agreed within 0.05 eV on a centre and 1 point on a share nine times in ten, but another choice of orbitals often changes a share by 10 to 60% of itself, and typically moves a centre by 0.1 eV, or by 0.3 for an early metal's d and 0.7 for a metal's p."}, "notes": ["Our DFT code projects the states on free atoms' orbitals, made orthogonal by Löwdin's method, and our own script averages over energy, so counts and shares are approximate.", "A shell's centre is the mean energy of the middle 80% of its filled states, over all its element's atoms, and its marks are the means around their 10% and 90% points. Its count includes its share of the bonds, so a formally empty shell has one too.", "Energies are from the Fermi level, and states are counted down to −12 eV, or −17 for Zr 4d, Ti 3d, As 4s and As 4p. A shell may have gaps between its marks, so its centre is a mean and needn't be a level. Weight in a distant band can pull a mark far out, and the centre too.", "Densities of states are of both spins, and are converged to about 5%, except beside narrow peaks and in dips. Those at the Fermi level are averaged over about 0.1 eV, so beside a steep edge they take in its tail.", "The rest of the states lies in shells that aren't named, such as most elements' outer s, or in no orbital, as between the atoms. Most metals' empty p shells aren't projected on, so their neighbours' counts and shares take in part of that weight."], "structure": {"cell": {"a": 6.419, "b": 3.76, "c": 7.121, "beta": 90.02}, "sites": [["Zr", "1a", 0, 0, 0], ["Zr", "1a", 0.4951, 0, 0.1456], ["Ti", "1b", 0.5428, 0.5, 0.5184], ["Ni", "1a", 0.4056, 0, 0.7639], ["Ni", "1a", 0.8884, 0, 0.3856], ["Ni", "1b", 0.1729, 0.5, 0.2718], ["Ni", "1b", 0.6594, 0.5, 0.8841], ["As", "1a", 0.2552, 0, 0.4637], ["As", "1a", 0.7744, 0, 0.6946], ["As", "1b", 0.2842, 0.5, 0.9287], ["As", "1b", 0.7914, 0.5, 0.2132]], "relaxed_in": "r²SCAN", "starting_structure": "a calculated one from the Open Quantum Materials Database"}, "values": {"filled_shells": {"Zr 4d": {"electrons_per_atom": 3.2, "centre_eV": -3.04, "lower_mark_eV": null, "upper_mark_eV": -0.7}, "Ti 3d": {"electrons_per_atom": 2.9, "centre_eV": -2.31, "lower_mark_eV": -6.0, "upper_mark_eV": -0.5}, "Ni 3d": {"electrons_per_atom": 8.9, "centre_eV": -2.29, "lower_mark_eV": -4.1, "upper_mark_eV": -1.0}, "As 4s": {"electrons_per_atom": 1.6, "centre_eV": -12.22, "lower_mark_eV": -13.1, "upper_mark_eV": -8.8}, "As 4p": {"electrons_per_atom": 3.8, "centre_eV": -4.43, "lower_mark_eV": -6.4, "upper_mark_eV": -1.5}}, "states_at_the_fermi_level_per_eV_per_atom": 0.22, "mean_states_per_eV_per_atom_in_ranges_from_the_fermi_level": {"−1.5 to 0 eV": 0.68, "−0.3 to 0 eV": 0.2, "0 to 0.3 eV": 0.62, "0 to 1.5 eV": 0.62}, "shares_at_the_fermi_level_percent": {"Ni 3d": 34, "Zr 4d": 25, "Ti 3d": 24, "As 4p": 12, "As 4s": 1, "the rest": 5}, "states_at_the_fermi_level_per_eV_per_atom_of_its_element": {"Zr 4d": 0.31, "Ti 3d": 0.58, "Ni 3d": 0.21, "As 4s": 0.006, "As 4p": 0.072}}, "ground_state": {"method": "r²SCAN", "program": "our DFT code", "energy_above_hull_meV_per_atom": 48, "magnetic_order": "none"}, "notes_on_the_results": {"notes": ["Part of Zr 4d lies far down, among the s bands, which pull its lower mark down to −8.0 eV, so that isn't given as a value.", "Within 1.5 eV of the Fermi level the density of states, per eV and atom and averaged over about 0.1 eV, is highest (1.17) at the lower end of that range. Within 1.5 eV of the Fermi level it is lowest (0.19) at −0.10 eV."]}, "run_times": {"this_property": ["Our DFT code, r²SCAN single point with density of states (11 atoms, 300 k-points, 1,620-point k-mesh for the density of states): 67 s on 16 vCPUs (AMD EPYC)."]}}